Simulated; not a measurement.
{"formula": "K6Br3Cl2F", "space_group": "C2/m", "property": "refractive index and optical absorption", "method": {"name": "r²SCAN+rVV10 by independent particles, moved to HSE06's gap, without excitons, local fields, phonons or spin–orbit coupling", "program": "dft", "known_error": "In our tests on 54 crystals with direct gaps over 1.2 eV, it missed the refractive index measured below the gap by 3% on average, while Abbe numbers were about a quarter too high, and absorption near the edge was often only half the measured."}, "notes": ["The onsets rest on HSE06's gap, which is too narrow in such halides, and leave out excitons, which lower a real edge and so take back part of that error. In our tests on five, that gap lay from 1.5 eV under the measured edge of absorption to 0.3 above it.", "The remaining notes are on the crystal's structure and ground state.", "The gap of a halide in r²SCAN+rVV10 is typically 25 to 35% too narrow, by our tests."], "caution": "Some of these results are doubtful; see the notes after them.", "values": {"refractive_index_at_long_wavelengths": 1.58, "electronic_permittivity": 2.48, "refractive_index_at_589_nm": 1.59, "birefringence_at_long_wavelengths": 0.004, "birefringence_at_589_nm": 0.004, "abbe_number": 44, "onset_of_direct_absorption_at_1_per_μm_eV": 5.72, "onset_above_band_gap_eV": 0.04, "onset_of_direct_absorption_at_10_per_μm_eV": 7.09, "direct_absorption_at_589_nm_per_μm": 0, "efficiency_of_an_ideal_solar_cell_0.5_μm_thick_by_direct_absorption_percent": 0.0}, "structure": {"cell": {"a": 7.638, "b": 13.206, "c": 7.645, "beta": 109.53}, "sites": [["K", "4i", 0.2673, 0, 0.7265], ["K", "8j", 0.2278, 0.3458, 0.7219], ["Br", "2a", 0, 0, 0], ["Br", "4g", 0, 0.3263, 0], ["Cl", "4h", 0, 0.1656, 0.5], ["F", "2d", 0, 0.5, 0.5]], "relaxed_in": "r²SCAN+rVV10", "starting_structure": "a calculated one from the Alexandria database"}, "ground_state": {"method": "r²SCAN+rVV10", "program": "dft", "energy_above_hull_meV_per_atom": 38, "magnetic_order": "none"}, "notes_on_the_results": {"notes": ["Every transition is moved up by 0.70 eV, which makes the least direct gap 5.68 eV, as in HSE06. That is also its band gap.", "The transition across r²SCAN+rVV10's least direct gap, at Γ, is allowed: its Kane energy 2|p|²/m is 2.83 eV, as a mean over polarisations. That is summed over the 2 transitions within about 0.03 eV of the lowest.", "Some polarisation reaches 1 per μm at 5.70 eV, and at 6.03 eV all of them do, a spread of 0.33 eV. The first polarisation lies along a and the last perpendicular to the ab plane, 90° apart.", "Up to 13 eV, the mean ε₂, smoothed by 0.1 eV, has peaks of 3.6 at 8.6 eV and 3.8 at 11.4 eV.", "Spin–orbit coupling, which is left out, narrows the least direct gap by 0.16 eV, and may move the onsets by as much."]}, "run_times": {"this_property": ["HSE06 single point with band energies (12 atoms, 20 k-points, bands at 3 k-points): 12 s on 16 vCPUs (AMD EPYC).", "r²SCAN+rVV10 single point with independent-particle optics (12 atoms, 60 k-points, 112 bands, k·p interpolation between the k-points): 73 s on 4 vCPUs (Intel Xeon).", "r²SCAN+rVV10 single point with independent-particle optics (12 atoms, 60 k-points, 1 k-point for the optics, 36 empty bands): 44 s on 4 vCPUs (Intel Xeon).", "Together these used 11 vCPU-minutes."]}}